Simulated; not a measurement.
{"formula": "BaV10O15", "space_group": "Cmce", "property": "altermagnetism and spin splitting", "method": {"name": "r²SCAN+U (U = 1 eV on V)", "program": "dft", "known_error": "Its classing of a given order agreed with a second analysis for all 137 antiferromagnets in our tests, so it is as sure as the calculated order and structure."}, "notes": ["These values belong to the calculated collinear order, which may well not be the real one, and another order would have others.", "The remaining notes are on the crystal's structure and ground state.", "In our tests on oxides, the gap in r²SCAN with a U missed measured ones by 0.5 eV on average, and was about as often too wide as too narrow.", "r²SCAN+U can choose the wrong magnetic order, or give one to a crystal that really has none."], "caution": "Some of these results are doubtful; see the notes after them.", "structure": {"cell": {"a": 11.58, "b": 10.173, "c": 9.549}, "sites": [["Ba", "4a", 0, 0, 0], ["V", "8f", 0, 0.1772, 0.3686], ["V", "16g", 0.1248, 0.0862, 0.6416], ["V", "16g", 0.2442, 0.166, 0.1187], ["O", "4b", 0.5, 0, 0], ["O", "8d", 0.26, 0, 0], ["O", "8e", 0.25, 0.3223, 0.25], ["O", "8f", 0, 0.1574, 0.7541], ["O", "16g", 0.123, 0.2381, 0.5032], ["O", "16g", 0.1257, 0.0865, 0.2578]], "relaxed_in": "r²SCAN+U (U = 1 eV on V)", "starting_structure": "a measured one from the Crystallography Open Database"}, "values": {"is_altermagnet": false, "largest_spin_moment_within_a_sphere_μB": 1.75, "best_other_order_less_best_altermagnet_meV_per_magnetic_atom": -0.1}, "ground_state": {"method": "r²SCAN+U", "program": "dft", "energy_above_hull_meV_per_atom": 0, "magnetic_order": "antiferromagnetic", "kind_of_order_is_decided_in_this_method": false}, "notes_on_the_results": {"notes": ["In the calculated order, spins are parallel out to 2.51 Å, and opposed in all of the V3–V3 pairs at 2.84 Å and in all of the V2–V3 pairs at 2.88 Å. An element's sites are numbered as they come in the structure. The real crystal's pattern can be another.", "It isn't an altermagnet, since an inversion takes one spin's atoms to the other's, which makes the two spins' bands the same at every k-point. Of the orders that were searched, the best altermagnet lies within 1 meV per V of it, which is too close to rank. That compares the best order of each sort on the structure and k-points of the search's rougher runs, and so leaves out what each gains by relaxing.", "The remaining notes are on the crystal's structure and ground state.", "The magnetic order is undecided, since the lowest states are too close to rank with confidence.", "In its magnetic order, a distortion strains the crystal by up to 0.3% and shifts atoms by up to 0.01 Å, which is averaged out in the structure that is given."]}}